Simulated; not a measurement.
{"formula": "AuHI", "space_group": "Fmmm", "property": "band gap", "method": {"name": "HSE06, without phonons or spin–orbit coupling, but for the values that name the coupling", "program": "dft", "known_error": "In our tests on 150 semiconductors to which it gave 1 to 4 eV, HSE06 missed the measured gap by 0.3 eV on average, and was up to about 1 eV too narrow in ionic ones."}, "notes": ["HSE06's band edges were sought on its k-mesh, at points where the ground state's bands lie at or near their edges, and where its own levels pointed to a narrower gap. So a place that symmetry doesn't fix is usually taken from those bands, and is only rough.", "The change that spin–orbit coupling makes to the gap is from HSE06 made self-consistent with it.", "Coordinates of k are in the reciprocal axes of the conventional cell."], "values": {"band_gap_eV": 2.17, "gap_type": "indirect", "valence_top_at": "near k = (0.43, 0, 0)", "conduction_bottom_at": "zone-boundary point k = (1, 0, 0)", "least_direct_gap_eV": 3.02, "least_direct_gap_at": "zone-boundary point k = (0, 0, 1)", "band_gap_with_spin_orbit_eV": 2.14, "least_direct_gap_with_spin_orbit_eV": 2.86}, "structure": {"cell": {"a": 6.516, "b": 6.653, "c": 12.819}, "sites": [["Au", "8g", 0.2093, 0, 0], ["H", "8i", 0, 0, 0.0836], ["I", "8i", 0, 0, 0.347]], "relaxed_in": "r²SCAN+rVV10", "starting_structure": "a calculated one from the Alexandria database"}, "ground_state": {"method": "r²SCAN+rVV10", "program": "dft", "energy_above_hull_meV_per_atom": 24, "band_gap_eV": 1.73, "band_gap_with_spin_orbit_eV": 1.68, "magnetic_order": "none"}, "run_times": {"this_property": ["HSE06 single point with band energies, 2 runs (6 atoms): 8 s (75 k-points, bands at 4 k-points) and 9 s (32 k-points, bands at 1 k-point) on 16 vCPUs (Intel Xeon).", "HSE06+SOC single point with band energies (6 atoms, 32 k-points, bands at 1 k-point): 40 s on 16 vCPUs (Intel Xeon).", "Together these used 15 vCPU-minutes."]}}